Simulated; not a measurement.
{"formula": "BaPdAuZn", "space_group": "R3m", "property": "orbital make-up of the electronic states", "method": {"name": "r²SCAN, with Löwdin's projections of the states", "program": "our DFT code", "known_error": "In our tests on 61 crystals, our DFT code and VASP agreed within 0.05 eV on a centre and 1 point on a share nine times in ten, but another choice of orbitals often changes a share by 10 to 60% of itself, and typically moves a centre by 0.1 eV, or by 0.3 for an early metal's d and 0.7 for a metal's p."}, "notes": ["Our DFT code projects the states on free atoms' orbitals, made orthogonal by Löwdin's method, and our own script averages over energy, so counts and shares are approximate.", "A shell's centre is the mean energy of the middle 80% of its filled states, over all its element's atoms, and its marks are the means around their 10% and 90% points. Its count includes its share of the bonds, so a formally empty shell has one too.", "In our tests against measurement (in arXiv:1505.05245 and arXiv:2007.11150), r²SCAN put the d states of Zn and Cd 1.6 to 3.2 eV too high.", "Energies are from the Fermi level, and states are counted down to −12 eV, or −17 for Ba 5p and Zn 3d. A shell may have gaps between its marks, so its centre is a mean and needn't be a level. Weight in a distant band can pull a mark far out, and the centre too.", "Densities of states are of both spins, and are converged to about 5%, except beside narrow peaks and in dips. Those at the Fermi level are averaged over about 0.1 eV, so beside a steep edge they take in its tail.", "The empty d shell of Ba is projected on for the shares, and not for the counts.", "The d shell of Ba is wide enough to take in part of the neighbours' states, so its weight at the Fermi level can be too high.", "These states are calculated without spin–orbit coupling, which would split Au 5d and Ba 5p."], "caution": "Some of these results are doubtful; see the notes after them.", "values": {"filled_shells": {"Ba 5p": {"electrons_per_atom": 6.0, "centre_eV": -13.83, "lower_mark_eV": -14.0, "upper_mark_eV": -13.7}, "Pd 4d": {"electrons_per_atom": 9.6, "centre_eV": -2.68, "lower_mark_eV": -4.6, "upper_mark_eV": -1.9}, "Au 5d": {"electrons_per_atom": 9.8, "centre_eV": -4.72, "lower_mark_eV": -5.7, "upper_mark_eV": -3.1}, "Zn 3d": {"electrons_per_atom": 10.0, "centre_eV": -7.38, "lower_mark_eV": -7.6, "upper_mark_eV": -6.7}}, "states_at_the_fermi_level_per_eV_per_atom": 0.3, "mean_states_per_eV_per_atom_in_ranges_from_the_fermi_level": {"−1.5 to 0 eV": 0.38, "−0.3 to 0 eV": 0.36, "0 to 0.3 eV": 0.3, "0 to 1.5 eV": 0.52}, "shares_at_the_fermi_level_percent": {"Ba 5d": 33, "Pd 4d": 11, "Au 5d": 4, "Zn 3d": 1, "the rest": 51}, "states_at_the_fermi_level_per_eV_per_atom_of_its_element": {"Ba 5d": 0.4, "Pd 4d": 0.13, "Au 5d": 0.05, "Zn 3d": 0.007}}, "structure": {"cell": {"a": 4.495, "c": 16.758}, "sites": [["Ba", "3a", 0, 0, 0], ["Pd", "3a", 0, 0, 0.1976], ["Au", "3a", 0, 0, 0.8004], ["Zn", "3a", 0, 0, 0.5081]], "relaxed_in": "r²SCAN", "starting_structure": "a calculated one from the Alexandria database"}, "ground_state": {"method": "r²SCAN", "program": "our DFT code", "energy_above_hull_meV_per_atom": 70, "magnetic_order": "none"}, "notes_on_the_results": {"notes": ["Within 1.5 eV of the Fermi level the density of states, per eV and atom and averaged over about 0.1 eV, is highest (0.89) at the upper end of that range. Within 1.5 eV of the Fermi level it is lowest (0.29) at +0.05 eV.", "The rest of the states lies in shells that aren't named, such as most elements' outer s, or in no orbital, as between the atoms. At the Fermi level it is so large that the named shells are a poor description. Most metals' empty p shells aren't projected on, so their neighbours' counts and shares take in part of that weight."]}, "run_times": {"this_property": ["Our DFT code, r²SCAN single point with density of states, 2 runs (4 atoms, 9×9×9 k-mesh, 17×17×17 k-mesh for the density of states): 83 to 86 s each on 4 vCPUs (Intel Xeon).", "Of these, the runs added for the analysis of the shells (methods run: r²SCAN) used 5.5 vCPU-minutes.", "Of these, the runs added for the analysis of the Fermi level (methods run: r²SCAN) used 5.7 vCPU-minutes.", "A calculation may also rest on runs that weren't added for it."]}}